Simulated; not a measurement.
{"formula": "Zr2Ir2BiAs", "space_group": "Pm", "property": "spin–orbit splittings at the band edges", "method": {"name": "r²SCAN with spin–orbit coupling", "program": "dft", "known_error": "In our tests on 11 semiconductors with no atom heavier than tellurium, r²SCAN's split-off energies were typically 5% under the measured ones (in Carrier and Wei, arXiv:cond-mat/0403409), while its gaps are usually too narrow, and its spin splittings have had only one test against measurement (Sakano et al., arXiv:1205.3005)."}, "notes": ["The bands, and so the gap, were made self-consistent with spin–orbit coupling, with no atom moved.", "The remaining notes are on the crystal's structure and ground state.", "The ground state's band edges weren't searched for again with spin–orbit coupling, so its gap with that may be too wide. The ground state's two gaps alone don't show whether spin–orbit coupling has inverted the bands.", "Without spin–orbit coupling, the gap in r²SCAN of a compound of Pb, Bi or Po can be far wider than the real one, as it is in PbTe and Bi₂Te₃.", "With spin–orbit coupling a gap in r²SCAN is usually too narrow, unless the bands are inverted, so it needn't be nearer the real one than the gap without."], "caution": "Some of these results are doubtful; see the notes after them.", "values": {"r²SCAN_gap_without_the_coupling_eV": 0.48, "r²SCAN_gap_with_the_coupling_eV": 0.31, "valence_top_at": "Γ", "conduction_bottom_at": "Γ", "valence_spin_splitting_meV": 0, "valence_spin_splitting_coefficient_α_eV_Å": 0.14, "conduction_spin_splitting_meV": 0, "conduction_spin_splitting_coefficient_α_eV_Å": 0.26}, "structure": {"cell": {"a": 10.89, "b": 4.443, "c": 10.911, "beta": 109.5}, "sites": [["Zr", "1a", 0, 0, 0], ["Zr", "1a", 0.2417, 0, 0.7544], ["Zr", "1a", 0.4909, 0, 0.5081], ["Zr", "1a", 0.7497, 0, 0.27], ["Zr", "1b", 0.1206, 0.5, 0.3921], ["Zr", "1b", 0.3748, 0.5, 0.1343], ["Zr", "1b", 0.6141, 0.5, 0.8768], ["Zr", "1b", 0.874, 0.5, 0.6327], ["Ir", "1a", 0.0007, 0, 0.7543], ["Ir", "1a", 0.2411, 0, 0.5134], ["Ir", "1a", 0.5049, 0, 0.2678], ["Ir", "1a", 0.745, 0, 0.0067], ["Ir", "1b", 0.1237, 0.5, 0.1218], ["Ir", "1b", 0.3623, 0.5, 0.875], ["Ir", "1b", 0.6102, 0.5, 0.6245], ["Ir", "1b", 0.8739, 0.5, 0.3943], ["Bi", "1a", 0.2449, 0, 0.2586], ["Bi", "1a", 0.4953, 0, 0.009], ["Bi", "1a", 0.7444, 0, 0.7546], ["Bi", "1b", 0.8728, 0.5, 0.1345], ["As", "1a", 0.9963, 0, 0.5113], ["As", "1b", 0.1228, 0.5, 0.8803], ["As", "1b", 0.3676, 0.5, 0.6331], ["As", "1b", 0.6207, 0.5, 0.3873]], "relaxed_in": "r²SCAN", "starting_structure": "a calculated one from the Open Quantum Materials Database"}, "ground_state": {"method": "r²SCAN", "program": "dft", "energy_above_hull_meV_per_atom": 30, "magnetic_order": "none"}, "notes_on_the_results": {"notes": ["In so narrow a gap the coupling may have inverted the bands, which this calculation doesn't check.", "r²SCAN's gap with the coupling, 0.31 eV, is well under HSE06's with spin–orbit coupling, 0.66, which can make the spin splittings many times too large.", "Without the coupling, the valence edge at Γ has three levels within 49 meV. With it, the second pair of levels there lies 35 meV lower than the first, and the third 568 meV lower. The closest fit to one threefold level has a split-off energy of 549 meV. That doesn't count as a value, since without the coupling another level lies 433 meV lower, and the coupling here may be strong enough to mingle the two.", "Without the coupling, the conduction edge isn't a threefold level that lies clear of the other bands, so it gets no split-off energy.", "Spins at the valence edge: the band's two branches lie within 1 meV of each other. Near Γ they part by 2αk, with a linear coefficient α of 0.14 eV Å across [2 0 3] and next to nothing along it. The spins mix Rashba's pattern with Dresselhaus's. Their component along any one axis makes up at most 85% of their squared length, with each direction of k weighted by its splitting squared. But the spin–orbit field that splits the branches keeps less to one axis than the spins do, since they follow it more fully along some axes than along others. The field's share, which is the largest α² over the sum of α² along α's three principal axes, is 51%, and counts as the overall share. Rashba's pattern makes up 80% of the spins' squared length, with the same weights.", "Spins at the conduction edge: the band's two branches lie within 1 meV of each other. Near Γ they part by 2αk, with a linear coefficient α of 0.26 eV Å roughly across [2 0 3] and next to nothing along it. The spins circle round the point at right angles to k, in Rashba's pattern. Their component along any one axis makes up at most 57% of their squared length, with each direction of k weighted by its splitting squared. Rashba's pattern makes up 99% of the spins' squared length, with the same weights."]}, "run_times": {"this_property": ["r²SCAN+SOC single point with band energies (24 atoms, 36 k-points, with a search for the band edges over many further k-points): 18 min on 16 vCPUs (Intel Xeon)."]}}